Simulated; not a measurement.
{"formula": "Rh4SbAs3", "space_group": "Pm", "property": "Mössbauer parameters", "of": {"nucleus": "121Sb"}, "method": {"name": "r²SCAN", "program": "dft", "known_error": "In our tests its isomer shifts missed 16 measured ones by 0.5 mm/s on average, and its quadrupole couplings missed 83 measured ones of various elements, three of them Sb's, by 10% in the median."}, "notes": ["The parameters are for atoms at rest. Velocities are for the γ ray of 37.13 keV. The coupling is eQVzz, for the ground level's tabulated quadrupole moment Q of −543 mb (Stone, IAEA, INDC(NDS)-0833, 2021).", "The isomer shift is against InSb, from the density at the nucleus by a straight line that is fitted to the measured shifts of 16 sites. In our tests that line put InSb itself at +0.47 mm/s, and not at zero. How well it ranks similar crystals hasn't been tested.", "Spin–orbit coupling is left out, which can move the gradients at and beside Sb. In our tests it moved some heavy elements' by next to nothing, and Bi's in Bi₂Se₃ by over half."], "structure": {"cell": {"a": 5.756, "b": 3.67, "c": 6.214, "beta": 90.1}, "sites": [["Rh", "1a", 0, 0, 0], ["Rh", "1a", 0.4897, 0, 0.9053], ["Rh", "1b", 0.0079, 0.5, 0.4043], ["Rh", "1b", 0.4872, 0.5, 0.533], ["Sb", "1a", 0.6861, 0, 0.2983], ["As", "1a", 0.1876, 0, 0.6255], ["As", "1b", 0.2891, 0.5, 0.1164], ["As", "1b", 0.791, 0.5, 0.7974]], "relaxed_in": "r²SCAN", "starting_structure": "a calculated one from the Open Quantum Materials Database"}, "values": {"sites": {"Sb": {"isomer_shift_mm_per_s": 1.08, "quadrupole_coupling_mm_per_s": 6.09, "Vzz_1e21_V_per_m2": -13.9, "asymmetry": 0.67, "Vzz_axis": "towards a neighbouring Rh"}}}, "ground_state": {"method": "r²SCAN", "program": "dft", "energy_above_hull_meV_per_atom": 40, "magnetic_order": "none"}, "notes_on_the_results": {"notes": ["By Löwdin's projections, Sb's valence shell holds 1.57 s and 3.19 p electrons, of which the p orbital along the axis of Vzz holds 1.13 electrons, and the two across it 1.03 each on average. These counts move charge from anions to cations, so they compare only between sites with like neighbours, and to about 0.03 electron. In our tests an imbalance of under 0.2 electron followed the gradient poorly. In a few test crystals an s electron was worth about −19 mm/s of shift, and a p electron +1."]}, "run_times": {"this_property": ["r²SCAN single point with electric field gradients, 2 runs (8 atoms): 38 s (1,400 k-points) and 81 s (2,880 k-points) on 16 vCPUs (AMD EPYC).", "r²SCAN single point (8 atoms, 640 k-points): 30 s on 16 vCPUs (AMD EPYC).", "Together these used 40 vCPU-minutes."]}}